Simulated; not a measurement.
{"formula": "HoRhZn", "space_group": "Pnma", "property": "plasma frequency and Fermi velocity", "method": {"name": "r²SCAN", "program": "Our DFT code and BoltzTraP2 26.3.1", "known_error": "In our tests on 28 metals, its plasma frequencies missed the measured ones by 13% in the median and were mostly too high, most of all in the magnets Fe and FeSn, at 1.7 and 2.6 times the measured."}, "notes": ["BoltzTraP2 interpolated the bands from 1128 irreducible k-points. The sums over the Fermi surface are at 300 K, without spin–orbit coupling. The plasma frequency is Drude's, unscreened. All electrons are taken to have one mean free path λ, which isn't calculated. Correlations that make electrons heavier are left out.", "The remaining notes are on the crystal's structure and ground state.", "Ho is calculated as trivalent, with its 4f electrons held in the core, so their moment and levels are left out. Its PAW file is pslibrary's, regenerated with an added f projector that was set by agreement with VASP."], "structure": {"cell": {"a": 6.869, "b": 3.984, "c": 8.011}, "sites": [["Ho", "4c", 0.0397, 0.25, 0.1843], ["Rh", "4c", 0.2548, 0.25, 0.8766], ["Zn", "4c", 0.1357, 0.25, 0.5633]], "relaxed_in": "r²SCAN", "starting_structure": "a calculated one from the Materials Project"}, "values": {"plasma_frequency_eV": 4.02, "rms_fermi_velocity_1e5_m_per_s": 5.02, "resistivity_times_mean_free_path_1e-16_ohm_m2": 16.4, "lowest_plasma_frequency_eV": 3.08, "highest_plasma_frequency_eV": 4.63, "resistivity_times_mean_free_path_along_best_axis_1e-16_ohm_m2": 11.9, "resistivity_times_mean_free_path_along_worst_axis_1e-16_ohm_m2": 26.7}, "ground_state": {"method": "r²SCAN", "program": "our DFT code", "energy_above_hull_meV_per_atom": 0, "magnetic_order_without_4f_moments": "none"}, "notes_on_the_results": {"notes": ["The plasma frequency is 4.63 eV along b, 4.19 along a and 3.08 along c, with a root mean square of 4.02. On their own k-mesh, these sums have 0.45 states per eV and atom at the Fermi level.", "The resistivity times λ is 11.9 × 10⁻¹⁶ Ω m² along b, 16.4 along a and 26.7 along c, with a harmonic mean of 16.4."]}, "run_times": {"this_property": ["Our DFT code, r²SCAN single point with band energies, 7 runs (12 atoms, 216 k-points): from 11 s (bands at 320 k-points) to 44 s (bands at 1,128 k-points) on 16 vCPUs (AMD EPYC), summing to 2.5 min.", "BoltzTraP2, band interpolation and Boltzmann transport, 4 runs (12 atoms, 6 bands): from 3 s (69 irreducible k-points) to 8 s (1,128 irreducible k-points) on 4 vCPUs (AMD EPYC), summing to 20 s.", "Together these used 41 vCPU-minutes."]}}